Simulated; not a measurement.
{"formula": "KZn2Ge2", "space_group": "I4/mmm", "property": "relaxed structure and formation energy", "method": {"name": "r²SCAN", "program": "dft", "known_error": "On alloys and other crystals with few anions or none in our tests, it missed measured formation enthalpies by 0.05 eV per atom and volumes by 1.5% on average. Its competing phases and elements may have used any of our builds. Put on one zero, their energies agreed within 0.13 meV per atom in nine of ten, but about one magnetic run in fifty ended in another state."}, "notes": ["A learned potential took the relaxation's first steps, and DFT finished it. No distortion of lower symmetry was looked for, except any that an order of spins or orbitals brings, so the crystal may be unstable against one.", "The hull is built from a list of measured and predicted phases of these elements, in the same method. Most of those were relaxed by a learned potential and then loosely by DFT, which in a few left the potential's cell as it was.", "The states at the Fermi level are averaged over about 0.1 eV.", "The formation energy is relative to bcc K, hcp Zn and diamond Ge.", "Our list of phases has no other structure of this formula, so none was compared."], "structure": {"cell": {"a": 4.366, "c": 10.703}, "sites": [["K", "2a", 0, 0, 0], ["Zn", "4d", 0, 0.5, 0.25], ["Ge", "4e", 0, 0, 0.3812]], "relaxed_in": "r²SCAN", "before_relaxation": {"source": "a calculated one from the Alexandria database", "space_group": "I4/mmm", "cell": {"a": 4.436, "c": 10.845}, "sites": [["K", "2a", 0, 0, 0], ["Zn", "4d", 0, 0.5, 0.25], ["Ge", "4e", 0, 0, 0.3813]]}}, "values": {"formation_energy_eV_per_atom": -0.131, "energy_above_hull_meV_per_atom": 41, "cohesive_energy_eV_per_atom": 2.44, "band_gap_eV": 0.0, "states_at_fermi_level_per_eV_per_atom": 0.23, "unenhanced_sommerfeld_coefficient_mJ_per_K2_per_mol_of_atoms": 0.55, "density_g_per_cm3": 5.13, "volume_Å3_per_atom": 20.4, "magnetic_order": "none", "dimensions_of_bonding": 3, "is_polar": false, "nearest_neighbours_Å": {"Ge–Ge": 2.54, "Zn–Ge": 2.6, "K–Ge": 3.34}, "neighbours": {"K": "8 Ge at 3.34 Å and 8 Zn at 3.45 Å", "Zn": "4 Ge at 2.60 Å, 4 Zn at 3.09 Å and 4 K at 3.45 Å", "Ge": "1 Ge at 2.54 Å, 4 Zn at 2.60 Å and 4 K at 3.34 Å"}, "lowest_mixture_of_other_formulas": [{"formula": "KZn13", "space_group": "Fm-3c", "share_of_atoms": 0.402, "formation_energy_eV_per_atom": -0.105, "structure_is_from": "the Materials Project"}, {"formula": "K4Zn2Ge21", "space_group": "Ama2", "share_of_atoms": 0.363, "formation_energy_eV_per_atom": -0.17, "structure_is_by_analogy": true}, {"formula": "KGe", "space_group": "P-43n", "share_of_atoms": 0.235, "formation_energy_eV_per_atom": -0.29, "structure_is_from": "the Materials Project"}], "energy_above_that_mixture_meV_per_atom": 41}, "notes_on_the_results": {"notes": ["The relaxed crystal is itself among the listed phases, one from Alexandria.", "No lower state came from starting with parallel spins."]}, "run_times": {"relaxation_and_ground_state": ["The learned potential PET-MAD, first guess at the structure, which DFT may not use (5 atoms): 21 s on 4 vCPUs (Intel Xeon).", "r²SCAN single point, 5 runs (5 atoms): from 8 s (400 k-points, light settings) to 13 s (864 k-points) on 4 vCPUs (Intel Xeon), summing to 53 s.", "r²SCAN relaxation (5 atoms, 400 k-points, 6 steps): 22 s on 4 vCPUs (Intel Xeon).", "r²SCAN single point with band energies (5 atoms, 512 k-points, bands at 184 k-points): 12 s on 4 vCPUs (Intel Xeon).", "Together these used 7.2 vCPU-minutes."]}}